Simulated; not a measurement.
{"formula": "MgSc2NbN4", "space_group": "P2/m", "property": "Bader charges", "method": {"name": "r²SCAN, with Bader's analysis of the density", "program": "our DFT code", "known_error": "In our tests on over 100 crystals, our DFT code's and VASP's mean charges of an element differed by 0.01 e in the median, and by about 0.3 e at most, in perchlorates, where our DFT code's match a calculation with all the electrons."}, "notes": ["Sites are numbered by element in the order of the structure's list, and are given only where an element's atoms differ by 0.05 e or more.", "A Bader charge is not an oxidation state: in a salt it's usually smaller, and in an alloy it also counts how the atoms share the space.", "Our own script averages the atoms' charges, and gives any maximum of the density on a bond between two like atoms of a non-metal or metalloid to those atoms.", "Electrons between the atoms, as in an electride, count as an atom's unless the density has a maximum there."], "values": {"mean_charges_e": {"Mg": 1.72, "Sc": 1.84, "Nb": 2.21, "N": -1.9}, "charges_of_unlike_sites_e": {"N1": -1.87, "N2": -1.93}, "mean_basin_volumes_Å3": {"Mg": 4.6, "Sc": 8.5, "Nb": 10.4, "N": 13.6}}, "structure": {"cell": {"a": 5.404, "b": 3.128, "c": 5.416, "beta": 108.98}, "sites": [["Mg", "1a", 0, 0, 0], ["Sc", "1e", 0.5, 0.5, 0], ["Sc", "1g", 0.5, 0, 0.5], ["Nb", "1f", 0, 0.5, 0.5], ["N", "2m", 0.2449, 0, 0.7445], ["N", "2n", 0.2433, 0.5, 0.2604]], "relaxed_in": "r²SCAN", "starting_structure": "a calculated one from the Alexandria database"}, "ground_state": {"method": "r²SCAN", "program": "our DFT code", "energy_above_hull_meV_per_atom": 32, "magnetic_order": "none"}, "run_times": {"this_property": ["Our DFT code, r²SCAN single point with Bader charges (8 atoms, 960 k-points): 9 s on 16 vCPUs (AMD EPYC)."]}}